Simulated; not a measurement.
{"formula": "CsVS2", "space_group": "C2/c", "property": "band gap", "method": {"name": "HSE06, without phonons or spin–orbit coupling, but for the values that name the coupling", "program": "dft", "known_error": "We have no test on such crystals, and in our tests on other compounds of early transition metals HSE06 was usually wider than the measured gap, mostly an edge of absorption, by 0.4 to 1.0 eV."}, "notes": ["HSE06's band edges were sought on its k-mesh, at points where the ground state's bands lie at or near their edges, and where its own levels pointed to a narrower gap. So a place that symmetry doesn't fix is usually taken from those bands, and is only rough.", "Coordinates of k are in the reciprocal axes of the conventional cell."], "values": {"band_gap_eV": 1.59, "gap_type": "indirect", "valence_top_at": "near k = (0.2, 1, −0.4)", "conduction_bottom_at": "near k = (0.52, 0.09, −0.01)", "least_direct_gap_eV": 1.78, "least_direct_gap_at": "Γ", "band_gap_with_spin_orbit_eV": 1.59}, "structure": {"cell": {"a": 7.353, "b": 12.323, "c": 5.549, "beta": 111.68}, "sites": [["Cs", "4e", 0, 0.152, 0.25], ["V", "4e", 0, 0.5018, 0.25], ["S", "8f", 0.1839, 0.4009, 0.0939]], "relaxed_in": "r²SCAN+rVV10", "starting_structure": "a calculated one, made by putting other elements into a structure from the Materials Project or the Crystallography Open Database and relaxing it with the learned potential PET-OMat"}, "ground_state": {"method": "r²SCAN+rVV10", "program": "dft", "energy_above_hull_meV_per_atom": 66, "band_gap_eV": 0.39, "magnetic_order": "none"}, "notes_on_the_results": {"notes": ["Spin–orbit coupling doesn't change the gap in r²SCAN on this structure, and so is taken not to change HSE06's."]}, "run_times": {"this_property": ["HSE06 single point with band energies (8 atoms, 75 k-points, bands at 6 k-points): 28 s on 16 vCPUs (Intel Xeon).", "r²SCAN single point, 2 runs (8 atoms): 4 s (36 k-points) and 8 s (162 k-points) on 4 vCPUs (Intel Xeon).", "r²SCAN single point with band energies (8 atoms, 120 k-points, bands at 188 k-points): 12 s on 16 vCPUs (Intel Xeon).", "r²SCAN single point with band energies, 2 runs (8 atoms, 120 k-points): 9 s (bands at 17 k-points) and 23 s (bands at 32 k-points) on 4 vCPUs (Intel Xeon).", "r²SCAN+SOC single point with band energies (8 atoms, 75 k-points, with a search for the band edges over many further k-points): 19 s on 16 vCPUs (Intel Xeon).", "Together these used 19 vCPU-minutes.", "Of these, the runs added for a study of the band edges with spin–orbit coupling (methods run: r²SCAN, r²SCAN+SOC) used 11 vCPU-minutes.", "A calculation may also rest on runs that weren't added for it."]}}